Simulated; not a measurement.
{"formula": "Ba2Zn3In4Sn", "space_group": "P-4m2", "property": "electric field gradients and quadrupole couplings", "method": {"name": "r²SCAN", "program": "dft", "known_error": "In our tests on 74 crystals, 83 quadrupole couplings of various elements lay typically 10% from the measured ones, and within 25% four times in five, though small ones can be far off."}, "notes": ["The gradients are for atoms at rest. Vzz is the tensor's principal value of largest size. A coupling is the size of eQVzz/h, for the isotope's tabulated quadrupole moment Q (Stone, IAEA, INDC(NDS)-0833, 2021). A site's number counts its element's sites in the structure's order.", "Spin–orbit coupling is left out, which can move the gradients at and beside In and Sn. In our tests it moved some heavy elements' by next to nothing, and Bi's in Bi₂Se₃ by over half."], "caution": "Some of these results are doubtful; see the notes after them.", "structure": {"cell": {"a": 4.758, "c": 11.791}, "sites": [["Ba", "2g", 0, 0.5, 0.2533], ["Zn", "1a", 0, 0, 0], ["Zn", "2g", 0, 0.5, 0.6282], ["In", "1c", 0.5, 0.5, 0.5], ["In", "1d", 0, 0, 0.5], ["In", "2g", 0, 0.5, 0.8575], ["Sn", "1b", 0.5, 0.5, 0]], "relaxed_in": "r²SCAN", "starting_structure": "a calculated one from the Alexandria database"}, "values": {"sites": {"Ba": {"Vzz_1e21_V_per_m2": -3.49, "asymmetry": 0.89, "isotope": "137Ba", "quadrupole_coupling_size_MHz": 19.9, "highest_NQR_line_MHz": 11.2}, "Zn1": {"Vzz_1e21_V_per_m2": -4.36, "asymmetry": 0.0, "isotope": "67Zn", "quadrupole_coupling_size_MHz": 12.9, "highest_NQR_line_MHz": 3.86}, "Zn2": {"Vzz_1e21_V_per_m2": -0.45, "asymmetry": 0.56, "isotope": "67Zn", "quadrupole_coupling_size_MHz": 1.32, "highest_NQR_line_MHz": 0.376}, "In1": {"Vzz_1e21_V_per_m2": -10.7, "asymmetry": 0.0, "Vzz_axis": "along c", "isotope": "115In", "quadrupole_coupling_size_MHz": 199, "highest_NQR_line_MHz": 33.2}, "In2": {"Vzz_1e21_V_per_m2": -10.6, "asymmetry": 0.0, "Vzz_axis": "along c", "isotope": "115In", "quadrupole_coupling_size_MHz": 197, "highest_NQR_line_MHz": 32.9}, "In3": {"Vzz_1e21_V_per_m2": -4.5, "asymmetry": 1.0, "isotope": "115In", "quadrupole_coupling_size_MHz": 84.1, "highest_NQR_line_MHz": 12.8}, "Sn": {"Vzz_1e21_V_per_m2": -10.5, "asymmetry": 0.0}}}, "ground_state": {"method": "r²SCAN", "program": "dft", "energy_above_hull_meV_per_atom": 55, "magnetic_order": "none"}, "notes_on_the_results": {"notes": ["By Löwdin's projections, In1's p orbital along the axis of Vzz holds 0.98 electrons, and the two across it 0.75 each on average; In2's p orbital along the axis of Vzz holds 0.97 electrons, and the two across it 0.75 each on average; In3's p orbital along the axis of Vzz holds 0.89 electrons, and the two across it 0.80 each on average. These counts move charge from anions to cations, so they compare only between sites with like neighbours, and to about 0.03 electron. In our tests such counts followed large changes of a gradient, but not always those of about 10%.", "At Ba, Zn1, Zn2 and Sn, a coarser mesh of k-points may change the gradient by up to a quarter, or by 0.04 × 10²¹ V/m² where it is small.", "Where the asymmetry is near 1, Vzz's sign and axis say little."]}, "run_times": {"this_property": ["r²SCAN single point with electric field gradients, 2 runs (10 atoms): 19 s (726 k-points) and 25 s (1,440 k-points) on 16 vCPUs (AMD EPYC).", "r²SCAN single point (10 atoms, 384 k-points): 56 s on 4 vCPUs (AMD EPYC).", "Together these used 15 vCPU-minutes."]}}